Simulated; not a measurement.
{"formula": "RbNa2UBr6", "space_group": "R3", "property": "orbital make-up of the electronic states", "method": {"name": "r²SCAN+U (U = 1 eV on uranium), with Löwdin's projections of the states", "program": "dft", "known_error": "We haven't tested it with a U on an f shell, and without a U another choice of orbitals often changes a share by 10 to 60% of itself, and typically moves a centre by 0.1 eV, or by 0.3 for an early metal's d and 0.7 for a metal's p."}, "notes": ["The DFT code projects the states on free atoms' orbitals, made orthogonal by Löwdin's method, and our own script averages over energy, so counts and shares are approximate.", "A shell's centre is the mean energy of the middle 80% of its filled states, over all its element's atoms, and its marks are the means around their 10% and 90% points. Its count includes its share of the bonds, so a formally empty shell has one too.", "Energies are from the valence-band top, and states are counted down to −12 eV, or −17 for Rb 4p, U 6d and Br 4p. A shell may have gaps between its marks, so its centre is a mean and needn't be a level. Weight in a distant band can pull a mark far out, and the centre too.", "The U lowers the filled states of the shell that it acts on and raises the empty ones, so these figures depend on its size.", "In reality the 5f states of U are much changed by spin–orbit coupling and by correlation, which are left out, so their figures are only a rough guide.", "The shares of the highest filled and the lowest empty state are means over any states that are degenerate with them. Those within 0.3 eV can differ, since a flatter band nearby can outweigh that state.", "The rest of the states lies in shells that aren't named, such as most elements' outer s, or in no orbital, as between the atoms. At the lowest empty state it is so large that the named shells are a poor description. Most metals' empty p shells aren't projected on, so their neighbours' counts and shares take in part of that weight.", "The d shell of U is wide enough to take in part of the neighbours' states, so its weight in the filled states can be too high.", "These states are calculated without spin–orbit coupling, which would split Br 4p and Rb 4p.", "The remaining notes are on the crystal's structure and ground state.", "The ground state's moments on uranium are the spins alone, without the orbital moments that spin–orbit coupling brings. The real moments on uranium, and their order, may be quite different, or they may vanish.", "In our tests on UO₂, CeO₂ and CeF₃, the gap in r²SCAN+U was about 1 to 3 eV too narrow (against the measured gaps in Chen and Kaltsoyannis, J. Phys. Chem. C 126, 11426, 2022; Lukens et al., Chemical Science, 2023; and Itoh et al., Journal of Luminescence, 2009).", "With spin–orbit coupling a gap in r²SCAN+U is usually too narrow, so it needn't be nearer the real one than the gap without.", "r²SCAN+U can choose the wrong magnetic order, or give one to a crystal that really has none."], "caution": "The crystal's structure or ground state is in some doubt; see the notes after the results.", "structure": {"cell": {"a": 7.669, "c": 20.801}, "sites": [["Rb", "3a", 0, 0, 0], ["Na", "3a", 0, 0, 0.2029], ["Na", "3a", 0, 0, 0.7172], ["U", "3a", 0, 0, 0.5226], ["Br", "9b", 0.0017, 0.3271, 0.1203], ["Br", "9b", 0.0871, 0.7382, 0.2819]], "relaxed_in": "r²SCAN+U (U = 1 eV on uranium)", "starting_structure": "a calculated one from the Alexandria database"}, "values": {"filled_shells": {"Rb 4p": {"electrons_per_atom": 6.0, "centre_eV": -11.21, "lower_mark_eV": -11.3, "upper_mark_eV": -11.2}, "U 6d": {"electrons_per_atom": 1.7, "centre_eV": null, "lower_mark_eV": null, "upper_mark_eV": -3.1}, "U 5f": {"electrons_per_atom": 3.2, "centre_eV": -0.07, "lower_mark_eV": -1.7, "upper_mark_eV": 0.0}, "Br 4p": {"electrons_per_atom": 5.5, "centre_eV": -3.19, "lower_mark_eV": -4.1, "upper_mark_eV": -2.5}}, "shares_within_0.3_eV_of_the_valence_band_top_percent": {"U 5f": 95, "Br 4p": 4}, "shares_within_0.3_eV_of_the_conduction_band_bottom_percent": {"U 5f": 82, "U 6d": 10, "Br 4p": 4, "the rest": 5}, "shares_of_the_highest_filled_state_percent": {"U 5f": 94, "Br 4p": 5}, "shares_of_the_lowest_empty_state_percent": {"U 5f": 55, "Br 4p": 3, "U 6d": 2, "the rest": 41}, "other_spins_edge_below_the_valence_band_top_eV": 2.38, "other_spins_edge_above_the_conduction_band_bottom_eV": 0.2, "top_and_bottom_have_opposite_spins": false}, "ground_state": {"method": "r²SCAN+U", "program": "dft", "energy_above_hull_meV_per_atom": 34, "magnetic_order": "ferromagnetic", "kind_of_order_is_decided_in_this_method": false}, "notes_on_the_results": {"notes": ["Part of U 6d lies far down, among the s bands, which pull its lower mark down to −15.4 eV, and can pull its centre too, which comes out at −5.25 eV, so neither is given as a value.", "The highest energy at which Rb 4p holds most of the states is −11.17 eV, and the next band begins 6.65 eV above that.", "The remaining notes are on the crystal's structure and ground state.", "The magnetic order is undecided, since the lowest states are too close to rank with confidence. The spins lie 7.7 Å or more apart and hardly couple, so they would be paramagnetic at all but the lowest temperatures.", "The gap depends on the order: in r²SCAN+U and on the same k-points, another state, with opposed spins and no net moment, has a gap that is 0.05 eV wider.", "The electrons with a U may settle in several states, and this is the lowest that a search found in this cell."]}, "run_times": {"this_property": ["r²SCAN+U single point with density of states (10 atoms, 4×4×4 k-mesh, 9×9×9 k-mesh for the density of states, spin-polarised): 71 s on 16 vCPUs (Intel Xeon)."]}}